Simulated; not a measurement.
{"formula": "PtS2", "space_group": "P-3m1", "property": "electric field gradients and quadrupole couplings", "method": {"name": "r²SCAN+rVV10", "program": "dft", "known_error": "In our tests on 74 crystals, 83 quadrupole couplings of various elements lay typically 10% from the measured ones, and within 25% four times in five, though small ones can be far off."}, "notes": ["The gradients are for atoms at rest. Vzz is the tensor's principal value of largest size. A coupling is the size of eQVzz/h, for the isotope's tabulated quadrupole moment Q (Stone, IAEA, INDC(NDS)-0833, 2021).", "Spin–orbit coupling is left out, which can move the gradients at and beside Pt. In our tests it moved some heavy elements' by next to nothing, and Bi's in Bi₂Se₃ by over half."], "caution": "The crystal's structure or ground state is in some doubt; see the notes after the results.", "values": {"sites": {"Pt": {"Vzz_1e21_V_per_m2": null}, "S": {"Vzz_1e21_V_per_m2": -5.92, "asymmetry": 0.0, "Vzz_axis": "along c", "isotope": "33S", "quadrupole_coupling_size_MHz": 9.93, "highest_NQR_line_MHz": 4.96}}}, "structure": {"cell": {"a": 3.552, "c": 5.127}, "sites": [["Pt", "1a", 0, 0, 0], ["S", "2d", "1/3", "2/3", 0.2391]], "relaxed_in": "r²SCAN+rVV10", "starting_structure": "a measured one from the Crystallography Open Database"}, "ground_state": {"method": "r²SCAN+rVV10", "program": "dft", "energy_above_hull_meV_per_atom": 0, "magnetic_order": "none"}, "notes_on_the_results": {"notes": ["In 10²¹ V/m², Vzz comes out as +9.0 (asymmetry 0.00) at Pt. That isn't given as a value, since it's what is left of large parts that cancel, on which our codes have disagreed.", "By Löwdin's projections, S's p orbital along the axis of Vzz holds 1.55 electrons, and the two across it 1.42 each on average. These counts move charge from anions to cations, so they compare only between sites with like neighbours, and to about 0.03 electron. So small an imbalance says little about the gradient.", "The remaining notes are on the crystal's structure and ground state.", "At its size, the gap in r²SCAN+rVV10 is typically 20 to 40% too narrow, by our tests, and can be under half the real one."]}, "run_times": {"this_property": ["r²SCAN+rVV10 single point with electric field gradients (3 atoms, 864 k-points): 5 s on 4 vCPUs (Intel Xeon).", "r²SCAN+rVV10 single point (3 atoms, 864 k-points): 6 s on 4 vCPUs (Intel Xeon).", "Together these used 44 vCPU-seconds."]}}